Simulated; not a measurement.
{"property": "capture of carriers at a defect's level", "host": "monoclinic HfO₂", "formula": "HfO2", "space_group": "P2_1/c", "defect": "Sr on a site of Hf", "symbol": "Sr_Hf", "level": "(+2/+1)", "method": "Every value is calculated by DFT, and not measured, in our plane-wave PAW DFT code. Each is under its method's name: the screened hybrid HSE06; DD-r²SCAN, which is r²SCAN with a share of 1/ε∞ = 0.22 of unscreened exact exchange; the middle-range hybrid HISS; or plain r²SCAN, whose gap is too narrow. The cell has 144 sites, on r²SCAN's lattice, with one mean-value k-point and smooth cutoffs centred on 510 eV (HSE06 and HISS) and 540 eV (DD-r²SCAN and r²SCAN). Each charge's start came from a search of many sites, shapes and spins in r²SCAN and HSE06, on an earlier build. HSE06 relaxed those starts. To find two states that a downhill path joins, one charge's structure is then given the other charge and relaxed. Each method relaxed both states at those spins, and followed each along the line through the minima, with closed shells kept unpolarised. Lower electronic states were searched for at both minima's structures, and not at the other points. The points take a looser SCF tolerance than the default, which moved a test's energy by under 0.2 meV. Where the carrier leaves its orbital on the defect, the difference of the two curves is extended as a straight line. Levels have Kumagai and Oba's correction (Phys. Rev. B 89, 195205), and count from that method's own band edges. The ions beyond the cell are added, as a second vibration that a point charge displaces, to the relaxation energies, Huang–Rhys factors, light, barriers and cross-sections. Cross-sections follow Alkauskas, Yan and Van de Walle (Phys. Rev. B 90, 075202), on each method's anharmonic curves. All take HSE06's electron–phonon coupling with the bands within 26 meV of the edge, uncorrected for the cell's charge, and a point charge's Sommerfeld factor at HSE06's harmonic mean mass. That analysis is by our own code. There is no spin–orbit coupling, dispersion term, vibrational entropy or narrowing of the gap by vibrations.", "lab_check": {"result": "This kind missed most of the marks that were set before it was compared with measurements. Only its levels passed. The figures are HSE06's, mostly for Si, Ge and GaN, and no gate oxide or silicon nitride was checked.", "levels": "Passed in HSE06 and DD-r²SCAN, and missed in the other two. 55 of 57 were found, and missed by 0.13 eV on average (10% of the gap), and by up to 0.67. DD-r²SCAN's missed by 0.13, HISS's by 0.18 and r²SCAN's by 0.28. Differences within a host missed by 0.14 eV, which is 90% of their mean size, though those over 0.2 eV had the right sign in 93% of pairs. The only three in oxides (Ga₂O₃ and ZnO) were all about 0.4 eV too shallow (34 to 71% of their depth). HSE06's gaps of GaN and AlN are 8% too narrow, and the other hybrids' 5 to 16% too wide. Oxides' gaps may be further off.", "relaxation_energies": "Missed. 20 were too large by 0.17 eV on average (53% of the measured mean), as an offset and not a factor, and the other hybrids' were larger still. In GaN about 0.07 eV of that comes from how the measured ones are defined. Changes within a host were good to 28%, and those over 0.1 eV had the right sign in 96% of pairs. Ten phonon energies were 37% too low, largely as they leave out the ions beyond the cell.", "light": "Missed. All 16 energies were too low, by 0.45 eV on average (17%; DD-r²SCAN's missed by 12% and HISS's by 11%) and by up to 1.3 in ZnO, though changes over 0.2 eV within a host all had the right sign. Ten widths in GaN were within 11% on average, but their order was unreliable.", "cross_sections": "Missed badly. 30 of 44 got a value. The 16 that release under three times their relaxation energy were off by a median factor of 10, and by up to 10⁵. The other 14 were off by a median factor of about 6,000, and by up to 10¹⁰ or more, nearly all too low, as were all 7 at attractive centres.", "barriers": "Missed. The cross-sections' own had a value for only 11, which missed by 0.02 eV on average, or as much as their size. Of the 16 classical barriers on the curves, 8 were under 0.1 eV, and the rest were 0.12 to 2.3 eV. So a high barrier or a small cross-section here doesn't show that the real capture is slow."}, "known_error": "A random sample, of 69 levels of 25 defects, was repeated in HSE06 in a cell about twice as large, at one k-point. In gaps over 2 eV the levels moved by 0.3% of the gap on average, the relaxation energies by 1.5% of their mean and the barriers by 5% of theirs. In narrower gaps those were 1.3%, 7% and 27%, the last mostly in a few cases. Cross-sections typically moved under twofold, but at worst by over 10⁵ (in Ge). By the later, fuller set of those repeats, about one in nine distances between the minima, and one in seven Huang–Rhys factors, moved by 10% or more. Searching 26 crossings in all coordinates changed their barriers by about 20% of their mean, and lowered 5 by over 0.1 eV. In a small cell, VASP's HSE06 repeated 172 sums of the two relaxation energies to 0.3% of their mean in the wider gaps, and to 0.5% in the narrower. In one more it ended in another electronic state, and was 55% higher. A barrier that rests on an extended curve is rough. Searching 61 defects again, with three times the random moves, found a lower state at 7 of their 183 stable charges (4%).", "definitions": "Q is the mass-weighted distance along the straight line from the higher charge's minimum (x = 0) to the lower's (x = 1). A charge's relaxation energy is its energy at the other's structure above its own minimum. Its phonon energy is from the cell's curvature along Q about that minimum, and its Huang–Rhys factor counts the phonons in its relaxation. A barrier on the curves is the least classical energy at which the two states meet, with the carrier at its band's edge. Tunnelling or a crossing off the line can make a real activation energy far lower, and a repulsive centre's field adds to it. Marcus's is (released − λ)²/4λ, for the mean relaxation energy λ, where the two are within twofold. A capture is inverted if it releases more than the final charge's relaxation energy. Light's energies are vertical ones, between the level and that band's edge. They're given where they lie in the gap and both charges keep the carrier on the defect, and don't show that it glows. A width is at half height, for a Gaussian. It takes one vibration along the line for all those in the cell, and so is narrower than they would give wherever soft and stiff ones both take part. A cross-section is for direct capture by many phonons alone, into one final structure, and is the coefficient over √(3kT/m), with the density-of-states mass. It leaves out capture through excited or hydrogen-like states, other vibrations, Auger capture and light, so a real one can be far larger. The carrier is taken to be in its band, though many oxides trap holes by themselves. A host's atom between the sites, with an empty site beside it, has sometimes just swung aside by about 1 Å, with its bonds whole. A small v is a vacancy.", "notes_with_values_in_HSE06_unless_they_name_another_method": ["In this host HSE06 traps a hole with no defect, about 0.11 eV from its band's edge. So a defect binds one only by as much as its level is deeper than that.", "Some of these results are doubtful; see the notes after them."], "band_gap_eV": {"HSE06": 5.72, "DD-r²SCAN": 6.58, "HISS": 6.58, "r²SCAN": 4.59}, "level_above_valence_band_eV": {"HSE06": 0.26, "DD-r²SCAN": 0.75, "HISS": 0.77, "r²SCAN": -0.19}, "distance_between_the_minima_u½Å": {"HSE06": 3.6, "DD-r²SCAN": 3.6, "HISS": 3.7, "r²SCAN": 0.74}, "longest_move_of_an_atom_Å": {"HSE06": 0.22, "DD-r²SCAN": 0.18, "HISS": 0.17, "r²SCAN": 0.03}, "part_of_each_relaxation_energy_from_ions_beyond_the_cell_eV": 0.28, "states": [{"charge": 2, "net_spin_μB": 2, "structure_in_HSE06": "One Sr lies on a 7-fold site of Hf, with 7 O at 2.24 to 3.02 Å. Of the host's other atoms, these have drawn together: O–O from 2.79 to 1.45 Å.", "relaxation_is_a_rough_one_from_an_extended_curve_in": "HSE06, DD-r²SCAN and HISS", "relaxation_energy_eV": {"HSE06": 1.16, "DD-r²SCAN": 1.17, "HISS": 1.38, "r²SCAN": 0.32}, "phonon_energy_meV": {"HSE06": 24, "DD-r²SCAN": 25, "HISS": 26, "r²SCAN": 24}, "Huang_Rhys_factor": {"HSE06": 40.0, "DD-r²SCAN": 39.0, "HISS": 45.0, "r²SCAN": 4.9}}, {"charge": 1, "net_spin_μB": 1, "structure_in_HSE06": "One Sr lies on a 7-fold site of Hf, with 7 O at 2.25 to 2.93 Å. Of the host's other atoms, these have drawn together: O–O from 2.79 to 1.45 Å.", "relaxation_energy_eV": {"HSE06": 1.46, "DD-r²SCAN": 1.43, "HISS": 1.51, "r²SCAN": 0.34}, "phonon_energy_meV": {"HSE06": 28, "DD-r²SCAN": 28, "HISS": 28, "r²SCAN": 29}, "Huang_Rhys_factor": {"HSE06": 45.0, "DD-r²SCAN": 44.0, "HISS": 47.0, "r²SCAN": 5.4}}], "electron_capture": {"reaction": "Sr_Hf(+2) + e⁻ → Sr_Hf(+1)", "centre": "attractive", "energy_released_eV": {"HSE06": 5.46, "DD-r²SCAN": 5.84, "HISS": 5.81, "r²SCAN": 4.77}, "barrier_rests_on_an_extended_curve_in": "HSE06, DD-r²SCAN, HISS and r²SCAN", "barrier_on_the_curves_eV": {"DD-r²SCAN": "over 2.5", "HISS": "over 2.5", "r²SCAN": "over 2.5"}, "Marcus's_barrier_eV": {"HSE06": "over 2.5", "DD-r²SCAN": "over 2.5", "HISS": "over 2.5", "r²SCAN": "over 2.5"}, "emitted_light_eV": {"HSE06": 4.0, "DD-r²SCAN": 4.4, "HISS": 4.3, "r²SCAN": 4.43}, "its_width_at_0_K_eV": {"HSE06": 0.57, "DD-r²SCAN": 0.55, "HISS": 0.56, "r²SCAN": 0.38}, "doubts_on_the_cross_section": "In HSE06 the capture releases over three times its relaxation energy, where one vibration gives far too little, and other routes usually take over. An attractive centre often captures much faster through its hydrogen-like states.", "direct_multiphonon_cross_section_at_300_K_cm²": {"HSE06": "under 1e-24", "DD-r²SCAN": "under 1e-24", "HISS": "under 1e-24", "r²SCAN": "under 1e-24"}, "in_HSE06": {"coupling_eV_per_u½Å": 0.012, "coupling_taken_at": "Sr_Hf(+2)", "Sommerfeld_factor_at_300_K": 21.0}}, "hole_capture": {"reaction": "Sr_Hf(+1) + h⁺ → Sr_Hf(+2)", "centre": "repulsive", "energy_released_eV": {"HSE06": 0.26, "DD-r²SCAN": 0.75, "HISS": 0.77, "r²SCAN": -0.19}, "barrier_rests_on_an_extended_curve_in": "HSE06, DD-r²SCAN and HISS", "barrier_on_the_curves_eV": {"DD-r²SCAN": 0.05, "HISS": 0.07}, "Marcus's_barrier_eV": {"HSE06": 0.21, "DD-r²SCAN": 0.06, "HISS": 0.08, "r²SCAN": 0.2}, "absorbed_light_that_frees_the_carrier_eV": {"HSE06": 1.72, "DD-r²SCAN": 2.18, "HISS": 2.28, "r²SCAN": 0.15}, "direct_multiphonon_cross_section_at_300_K_cm²": {"HSE06": 1.4e-19, "DD-r²SCAN": 4.2e-17, "HISS": 1.4e-17, "r²SCAN": 2.8e-21}, "its_range_among_the_hybrids_in_decades": 2.5, "in_HSE06": {"coupling_eV_per_u½Å": 0.06, "coupling_taken_at": "Sr_Hf(+2)", "Sommerfeld_factor_at_300_K": 0.0014, "coefficient_at_300_K_cm³_per_s": 9.3e-13, "cross_section_cm²": {"150 K": 3.2e-22, "450 K": 2.1e-18}, "its_activation_energy_near_300_K_eV": 0.2}}, "agreement_between_methods": {"the_level_lies": {"in the gap's lower half": "HSE06, DD-r²SCAN and HISS", "outside the gap": "r²SCAN"}, "the_lower_barrier_on_the_curves_is": {"the hole's": "HSE06, DD-r²SCAN, HISS and r²SCAN"}, "the_electron's_capture_is": {"inverted": "HSE06, DD-r²SCAN, HISS and r²SCAN"}, "the_hole's_capture_is": {"not inverted": "HSE06, DD-r²SCAN, HISS and r²SCAN"}, "range_of_λ_among_the_hybrids_as_percent_of_its_mean": 10}, "atoms_in_HSE06": {"orbital_that_takes_the_carrier": "By Löwdin's projections at x = 0.5 and one k-point, which can make like atoms differ, it has 56% on O8 (mostly p) and 16% on O2 (mostly p), and 12% on the half of the atoms that is furthest from the defect.", "bonds_and_near_distances_that_change_most_Å_from_+2_to_+1": ["O2–O8 2.22 → 2.43", "Hf1–O8 2.317 → 2.163", "O8–Hf3 2.155 → 2.007", "Hf2–O10 2.158 → 2.280", "O7–Sr1 3.023 → 2.927", "Hf1–O9 2.094 → 2.169", "O13–Hf3 2.161 → 2.236"], "columns": "atom | place at x = 0, in Å from the defect's middle | move to x = 1, in Å | moments at x = 0 and 1, in μB | Bader charges likewise", "nearest_atoms": ["Sr1 | 0.00 0.00 0.00 | 0.03 0.05 0.07 | 0.03 0.03 | 1.61 1.60", "O1 | 1.99 -0.89 0.52 | 0.02 -0.02 -0.01 | 0.00 0.00 | -1.36 -1.36", "O2 | -0.96 -1.51 -1.54 | 0.20 0.05 0.07 | 0.21 0.00 | -1.27 -1.39", "O3 | 1.13 2.05 -0.38 | -0.01 0.04 0.01 | 0.68 0.64 | -0.92 -0.94", "O4 | -1.19 -1.54 1.36 | 0.00 0.02 -0.01 | 0.01 0.01 | -1.39 -1.39", "O5 | -1.13 1.31 -1.68 | -0.02 -0.02 0.03 | 0.00 0.00 | -1.40 -1.40", "O6 | -1.59 1.37 1.19 | -0.03 0.02 0.02 | 0.00 0.00 | -1.41 -1.41", "O7 | 0.72 0.79 2.83 | 0.00 0.00 -0.01 | 0.00 0.00 | -0.72 -0.72", "Hf1 | -2.27 -2.52 -0.24 | 0.03 0.06 -0.11 | 0.00 0.00 | 2.77 2.77", "Hf2 | -1.72 -0.17 -3.04 | -0.04 -0.12 0.09 | 0.00 0.00 | 2.78 2.77", "O8 | -3.06 -1.63 -2.23 | 0.02 -0.11 0.01 | 0.66 0.00 | -0.92 -1.35", "O9 | -1.56 -4.00 1.06 | 0.00 0.01 -0.02 | 0.00 0.00 | -1.40 -1.41", "O10 | -0.64 1.29 -4.21 | -0.01 -0.01 0.03 | 0.00 0.00 | -1.40 -1.40", "O11 | -3.48 0.81 -3.26 | 0.00 0.00 0.01 | 0.02 0.00 | -1.34 -1.35", "Hf3 | -4.75 -2.93 -2.54 | 0.08 0.06 0.02 | 0.01 0.00 | 2.77 2.77", "O12 | -3.46 -4.33 -3.27 | -0.01 -0.04 0.00 | 0.01 0.01 | -1.35 -1.36", "O13 | -5.81 -3.91 -4.15 | 0.01 0.01 -0.01 | 0.00 0.00 | -1.40 -1.41"]}, "curves_in_HSE06": {"columns": "x | Q in u½Å | the cell's energy in eV above its own minimum, of Sr_Hf(+2) | of Sr_Hf(+1). Brackets mark a point that the curve leaves out, as one charge's electrons are changing their state there or before it, and a dash one that wasn't obtained.", "points": ["-1.64 | -5.91 | 2.602 | –", "-1.21 | -4.37 | 1.405 | –", "-0.80 | -2.90 | 0.607 | –", "-0.41 | -1.46 | 0.151 | (1.512)", "0.00 | 0.00 | 0.000 | 1.173", "0.25 | 0.90 | 0.054 | 0.669", "0.50 | 1.80 | 0.206 | 0.301", "0.75 | 2.70 | (0.406) | 0.076", "1.00 | 3.60 | (0.500) | 0.000", "1.34 | 4.83 | (0.657) | 0.146", "1.69 | 6.08 | (1.103) | 0.609", "2.03 | 7.32 | (1.882) | 1.410", "2.39 | 8.60 | (3.059) | 2.611"]}, "host_crystal": {"primitive_cell_Å": ["5.1136 0.0000 -0.0068", "0.0000 5.1816 0.0000", "-0.8647 0.0000 5.2237"], "supercell_matrix": [[-1, 2, -1], [1, 2, 1], [2, -1, -1]], "nearest_image_Å": 12.4, "means_over_directions_in_r²SCAN": {"optical_permittivity": 4.55, "static_permittivity": 17.6, "mean_longitudinal_optical_phonon_meV": 83}, "masses_of_one_band_and_valley_in_HSE06": {"electron": {"density_of_states": 1.6, "harmonic_mean": 1.3}, "hole": {"density_of_states": 3.1, "harmonic_mean": 2.7}}}, "notes_on_the_results": {"notes_with_values_in_HSE06_unless_they_name_another_method": ["This Sr_Hf(+2) lies 0.14 eV above the lowest that was found at that charge, and so is metastable. The level between the two charges' lowest states is at 0.40 eV from the valence band's edge.", "In r²SCAN the level lies outside the gap, so one of the two charges would give up its carrier to a band.", "In r²SCAN the carrier's orbital reaches across much of the cell, so its values may depend on the cell's size.", "With no defect, this host traps two holes in HSE06 as an O–O bond, and this level is little deeper than that, if at all. "]}, "run_times": ["HSE06 relaxation and search for lower electronic states in our DFT code, 4 runs (144 atoms): 40 to 73 s each on one H200.", "HSE06 in our DFT code: both charges' relaxations, the points of both curves, and the searches for lower electronic states (144 atoms): 291 s on one H200.", "HSE06 relaxation of the perfect supercell, and band edges in the primitive cell, in our DFT code (144 atoms): 19 s on one H200.", "HSE06 electron–phonon couplings with the band edges in our DFT code (144 atoms): 114 s on one H200.", "DD-r²SCAN in our DFT code: both charges' relaxations, the points of both curves, and the searches for lower electronic states (144 atoms): 429 s on one H200.", "DD-r²SCAN relaxation of the perfect supercell, and band edges in the primitive cell, in our DFT code (144 atoms): 17 s on one H200.", "HISS in our DFT code: both charges' relaxations, the points of both curves, and the searches for lower electronic states (144 atoms): 368 s on one H200.", "HISS relaxation of the perfect supercell, and band edges in the primitive cell, in our DFT code (144 atoms): 49 s on one H200.", "r²SCAN in our DFT code: both charges' relaxations, the points of both curves, and the searches for lower electronic states (144 atoms): 923 s on 32 vCPUs (AMD EPYC).", "r²SCAN relaxation of the perfect supercell, and band edges in the primitive cell, in our DFT code (144 atoms): 20 s on 32 vCPUs (AMD EPYC)."]}